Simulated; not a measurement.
{"defect": "a dangling bond on Si, backed by two Si and one O", "passivant": "H", "place": "0.6 Å into the Si from interface 2, the lower (001) face of Si under HfO₂", "stack": "HfO₂ on Si(001)", "series": ["one dangling bond's passivants (at H122, a dangling bond on Si, backed by two Si and one O) in a stack of HfO₂ on Si(001), by the passivant", "H on the dangling bonds in a stack of HfO₂ on Si(001)"], "model": "The clean cell has 237 atoms and is 10.9 × 10.9 Å in the plane. It repeats 17 Å of Si and 14 Å of amorphous HfO₂, with no vacuum. The cell is a periodic stack of 17 Å of Si(001), at its own r²SCAN lattice in the plane, and 14 Å of amorphous HfO₂, of about 10.0 g/cm³. The channel's two faces have 24 Si–O and 4 Si–H bonds, and 2 Si–Si between their own atoms. The film has just enough oxygen to close every shell. The learned potentials NEP89 and PET-MAD melted the film and cooled it over about 160 ps, with restraints that kept the faces' chosen bonds, the layers and a small dipole, and kept it from crystallising. It was chosen from several such quenches for a clean gap and a weak field in the channel, in r²SCAN. r²SCAN made and undid 24 defects in it, to let it settle, and relaxed its atoms and its period. A real interface has many local structures, and this is only one model.", "method": "Plane-wave PAW DFT in our DFT code, with waves that fade out about a cutoff of 510 eV and end at 561, the one k-point (¼, ¼, ¼) and 0.01 eV of Gaussian smearing. The meta-GGA r²SCAN and the screened hybrid HSE06 each relaxed all the atoms, at a fixed lattice. The learned potential PET-MAD, which knows no charge, relaxed 11 starts of the bare defect and 13 with the passivant, and proposed their forms. Rough neutral single points, and then the relaxed states' orbitals, suggested which charges could be stable with the Fermi level between about -1.6 and 2.7 eV on HSE06's scale below. No charge past ±4 was tried, nor past ±2 in a cell that differs from the clean one only by an O atom or an added H. r²SCAN relaxed the likeliest forms, and any that were built by rule, with the charge +1, 0 or −1 when bare and 0 with the passivant. In each charge that the passivated one held, it also relaxed any new form among the lowest two that another learned potential found from those forms and 32 or more distortions. HSE06 relaxed the lowest of them, and further starts. Each charge's lowest state was then solved again with a free spin and a search for lower electronic states. A charge counts only if it stays at the defect, and its periodic images are removed by this study's own solution of Komsa and Pasquarello's model for layered dielectrics. The single points are only of the charges that HSE06 holds. So small a cell can't show a shallow level. A layer's band edges are calculated apart, in the same functional on a k-mesh, and lined up by the potential at its inner atoms. They are the bulk material's, and lack a thin layer's confinement, though a monolayer's are those of the lone sheet. A crystal's have r²SCAN's shift from spin–orbit coupling, which nothing else has, and a glass's lie in the tails of its bands. No energy has vibrations or temperature.", "known_errors": "Against 10 measured activation energies of H₂'s reaction with dangling bonds and of the H's loss, with zero-point terms, HSE06 was 0.35 eV off on average (16% of their size). That missed our marks, but beat predicting no change between like cases. The others' mean misses were: HISS 0.36 eV (17%), r²SCAN 0.39 eV (18%). At the Si and Ge of a channel, its barriers counted from H₂ in the gas were on average 0.33 eV too low (21%), and its energies to free an H atom 0.48 eV too high (18%). Some of the measured barriers count from H₂ dissolved in the oxide, which could move that first error by 0.1 eV (6%) either way. Those are all in Si, SiGe, SiC or SiO₂, and no other material's, passivant's or step's energy was checked. r²SCAN's anharmonic X–H stretches were on average 2.6% from 12 measured ones, some of them on free surfaces. That failed our check, as it did no better between like cases than predicting no change. Against 10 measured levels of dangling bonds at Si and SiC under SiO₂, HSE06 was 0.58 eV off on average (28% of the gap). That failed our check, as it did no better between like cases than predicting no change. On Si its +1/0 levels were on average 0.31 eV too low (28%), and its 0/−1 levels 0.13 eV too high (12%). On SiC those of a C adatom over a second-layer C, which may not be the measured centre, were 2.01 eV too high (62%). Against 46 measured levels of main-group defects in bulk crystals, placed in the middle of such stacks' channels, HSE06 gave a value for 43, and was 0.13 eV off on average (7% of the gap). That missed our marks, but beat predicting no change between like cases. Against 24 measured levels of transition metals placed likewise, HSE06 was 0.18 eV off on average (13% of the gap). That passed our check. Against 9 measured levels in insulators, which are less surely assigned, HSE06 gave a value for 7, and was 0.54 eV off on average (8% of the insulator's calculated gap), mostly too low. That missed our marks, but beat predicting no change between like cases. Against 36 measured valence offsets at insulators, HSE06 was 0.73 eV off on average (36% of their size), mostly too low. That missed our marks, but beat predicting no change between like cases. HSE06's isotropic hyperfine couplings were a median of 22% from 9 measured ones. That missed our marks, but beat predicting no change between like cases. This stack's HSE06 barrier for holes from Si into amorphous HfO₂, as a mean over its interfaces, is 0.20 eV (8%) under the median of 6 laboratories' measurements, which span 0.6 eV. This stack's HSE06 barrier for electrons from the valence edge of Si into amorphous HfO₂, as a mean over its interfaces, is 0.07 eV (2%) under one laboratory's measurement. A 4×4 k-mesh moved r²SCAN's formation energies of seven defects by up to 0.03 eV (about 1%) in a stack on Si that is 12 Å wide, and a Si vacancy's by 0.18 eV (about 5%) in one of 11 Å. The search for forms had one round unless the method says two, and it can miss a lower one, above all in a glass. After one round, a harder search put some charge over 0.1 eV lower in r²SCAN in 18 of 70 random defects, by 0.55 eV on average (19% of those formation energies) and up to 1.3. After two, a third round did so in 8 of 50 others, by 0.47 eV on average (23% of those formation energies) and up to 1.0. A state with fewer than two unpaired electrons had our DFT code's light search for lower electronic states, and its standard one lowered none of 180 such states. In 139 defects, VASP's r²SCAN levels on the same structures differed by 0.02 eV on average (0.8% of the first layer's HSE06 gap). In 73 cases drawn at random, a wider search from another seed found a passivated form over 0.1 eV lower in r²SCAN for 21, by up to 3.44 eV (74% of its binding energy). In 69 cases, VASP's r²SCAN binding energy on the same structures differed by 0.03 eV on average (0.5%).", "notes": ["The passivated site is the clean stack's own, which was built round this H.", "In each charge the search preferred forms in which the passivant stays as a cap on that atom. One with other bonds can be lower.", "The lone interstitial: In HSE06's charge +1 it brings the new bonds Si36–H238 and Si43–H238. In HSE06's charge −1 it brings the new bond Si55–H238.", "With the passivant: No other charge was run, as no form had an orbital at the defect that could take one in that range. This cell can't show a shallow level."], "conventions": "Edges, levels and orbitals count from each functional's own valence edge of Si, where that layer comes nearest to the bare defect, though a lone interstitial inside that layer counts from the edge at its own place. A built-in field makes that edge vary with depth, which moves any energy that changes the charge. A binding energy is what it takes to remove the passivant, and a reaction energy is negative where passivation gives energy off. An energy at an edge or at mid-gap has the Fermi level there in Si, and each defect in its lowest held charge. Atoms keep their numbers in the clean stack, added ones follow those, and z runs across the layers. Each near atom is at its periodic image nearest the defect, so a bond may cross the cell's edge. An IAO charge is an atom's charge in our DFT code's intrinsic atomic orbitals.", "band_edges_eV": {"HSE06": {"Si": {"valence": 0.0, "conduction": 1.13}, "amorphous HfO₂": {"valence": -2.86, "conduction": 2.69}}, "HISS": {"Si": {"valence": 0.0, "conduction": 1.41}, "amorphous HfO₂": {"valence": -3.22, "conduction": 3.13}}, "TASK": {"Si": {"valence": 0.0, "conduction": 1.0}, "amorphous HfO₂": {"valence": -2.6, "conduction": 2.71}}, "r²SCAN": {"Si": {"valence": 0.0, "conduction": 0.76}, "amorphous HfO₂": {"valence": -2.34, "conduction": 2.11}}, "G₀W₀ from HSE06, in the bulk crystal, on HSE06's scale, with no like correction to the defect's levels": {"known_error": "G₀W₀'s edges aren't shown to be better than the hybrids'. It has no vertex terms or vibrations, its gap of Si is 1.41 eV, or 26% over the 1.12 measured at room temperature, and a start from r²SCAN made seven crystals' gaps 6 to 15% narrower.", "Si": {"valence": -0.55, "conduction": 0.86}}}, "binding_energy_eV": {"against a free H atom": {"with both in charge 0": {"HSE06": 3.57, "HISS": 3.65, "r²SCAN": 3.61}, "at the valence edge": {"HSE06": 3.25, "HISS": 3.18, "r²SCAN": 3.6}, "at mid-gap": {"HSE06": 3.57, "HISS": 3.65, "r²SCAN": 3.61}, "at the conduction edge": {"HSE06": 3.45, "HISS": 3.58, "r²SCAN": 3.6}}, "against interstitial H, as found at one place 7.9 Å into the Si": {"at the valence edge, where HSE06 gives that the charge +1": {"HSE06": 1.82, "r²SCAN": 2.32}, "at mid-gap, where HSE06 gives that the charge +1": {"HSE06": 2.7, "r²SCAN": 2.7}, "at the conduction edge, where HSE06 gives that the charge −1": {"HSE06": 2.5, "r²SCAN": 2.7}}}, "reaction_energy_at_mid-gap_eV": {"exchanging atoms with H₂ molecules": {"HSE06": -1.31, "HISS": -1.39, "r²SCAN": -1.27}}, "effect on the gap of Si": {"bare, it has a deep level in the gap; with the passivant, it is neutral across the gap": ["HSE06", "HISS", "r²SCAN"]}, "lowest_held_charges_as_the_Fermi_level_rises_through_that_gap": {"bare": {"HSE06": ["+1", "0", "−1"], "HISS": ["+1", "0", "−1"], "TASK": ["0", "−1"], "r²SCAN": ["+1", "0", "−1"]}, "passivated": {"HSE06": ["0"], "HISS": ["0"], "r²SCAN": ["0"]}}, "charge_transition_levels_eV": {"bare": {"+1/0": {"HSE06": 0.32, "HISS": 0.46, "TASK": -0.09, "r²SCAN": 0.01}, "0/−1": {"HSE06": 1.0, "HISS": 1.34, "TASK": 0.87, "r²SCAN": 0.75}}, "passivated": "No deep level was found."}, "agreement_of_the_functionals": {"spread_of_the_binding_energy_at_mid-gap": "0.08 eV, or 2% of HSE06's binding energy", "all_give_the_reaction_with_the_elements_one_sign": true, "all_give_one_effect_on_the_gap": true}, "bare_at_mid-gap_in_HSE06": [{"charge": "0", "net_spin_moment_mu_B": 1, "atoms": [{"atom": "Si4", "bonds_angstrom": {"O117": 1.636, "Si11": 2.323, "Si12": 2.33}, "bond_angles_degrees": [101.0, 104.2, 115.9], "iao_charge": 0.52, "iao_charge_in_the_clean_stack": 0.69}], "largest_move_of_a_host_atom_angstrom": {"within 5 Å": 0.06, "beyond": 0.01}, "hirshfeld_spins": {"Si4": 0.55}, "hyperfine_couplings_MHz": [{"atom": "Si4", "isotope": "Si-29", "isotropic": -408.9, "principal_values": [-537.4, -345.9, -343.3]}, {"atom": "Si12", "isotope": "Si-29", "isotropic": -38.5, "principal_values": [-53.7, -31.8, -29.9]}, {"atom": "Si11", "isotope": "Si-29", "isotropic": -38.4, "principal_values": [-53.7, -31.7, -29.9]}, {"atom": "O117", "isotope": "O-17", "isotropic": -21.1, "principal_values": [-36.6, -13.8, -13.1]}], "localised_orbitals": [{"eV": -0.18, "spin": "up", "filling": 1.0, "share_on_the_near_atoms": 0.75, "largest_shares": {"Si4": 0.38, "Si11": 0.08, "Si12": 0.07}}, {"eV": 1.48, "spin": "down", "filling": 0.0, "share_on_the_near_atoms": 0.54, "largest_shares": {"Si4": 0.26, "Si12": 0.06, "Si11": 0.05}}], "included_correction_for_periodic_images_eV": 0.0}], "passivated_in_HSE06": [{"charge": "0", "net_spin_moment_mu_B": 0, "atoms": [{"atom": "Si4", "bonds_angstrom": {"H122": 1.488, "O117": 1.635, "Si11": 2.318, "Si12": 2.326}, "bond_angles_degrees": [102.2, 105.4, 110.3, 110.9, 111.8, 115.7], "iao_charge": 0.69, "iao_charge_in_the_clean_stack": 0.69}, {"atom": "H122", "bonds_angstrom": {"Si4": 1.488}, "iao_charge": -0.12, "iao_charge_in_the_clean_stack": -0.12}], "distances_across_the_defect_angstrom": {"Si4–H122": 1.49}, "largest_move_of_a_host_atom_angstrom": {"within 5 Å": 0.0, "beyond": 0.01}, "included_correction_for_periodic_images_eV": 0.0, "near_atoms_angstrom": {"Si4": [-0.32, 0.34, 0.58], "H122": [0.32, -0.34, -0.58], "O117": [-1.38, 1.47, 0.05], "Si12": [1.21, 1.62, 1.76], "Si11": [-1.58, -1.14, 1.84], "O202": [-0.68, 1.11, -2.79], "O181": [2.06, 1.11, -2.51], "O134": [-1.11, -1.98, -2.59], "Si1": [-2.55, 2.59, 0.27], "Hf179": [0.01, -0.69, -3.65], "Si3": [-2.74, -2.7, 0.53], "Si5": [2.65, 2.84, 0.31], "O197": [1.36, -2.06, -3.09], "Si20": [-0.13, -2.44, 3.14], "Hf211": [0.8, 2.58, -2.98], "Si23": [2.56, 0.24, 3.1], "O125": [3.05, -2.5, -0.96], "Si19": [-2.98, 0.27, 3.07], "Si18": [-0.17, 3.02, 3.05]}}], "hydrogen's_vibrations_in_r²SCAN": {"charge": "0", "stretches_with_only_that_bond's_atoms_moving_per_cm": [{"bond": "Si4–H122", "length_angstrom": 1.49, "with_H": {"harmonic": 2161, "anharmonic_fundamental": 2088}, "with_D": {"harmonic": 1555, "anharmonic_fundamental": 1517}}], "harmonic_modes_of_its_H_with_all_other_atoms_held_per_cm": [653, 741, 2127], "their_zero_point_energy_eV": {"H": 0.218, "D": 0.154}}, "run_times": ["r²SCAN relaxation in our DFT code, 35 runs (236 to 238 atoms): 115 to 728 s each on 16 vCPUs (AMD EPYC, Intel Xeon).", "search of the defect's forms with the learned potential PET-MAD, 4 runs (236 to 238 atoms): 156 to 354 s each on 16 vCPUs (AMD EPYC, Intel Xeon).", "r²SCAN single point with a search for lower states in our DFT code, 8 runs (236 to 238 atoms): 227 to 1,078 s each on 16 vCPUs (AMD EPYC, Intel Xeon, Intel Xeon 6975P-C).", "r²SCAN rough single points on the proposed forms in our DFT code, 8 runs (236 to 238 atoms): 83 to 216 s each on 16 vCPUs (AMD EPYC, Intel Xeon).", "HSE06 relaxation in our DFT code (237 atoms): 712 s on 16 vCPUs (AMD EPYC).", "HSE06 single point with a search for lower states in our DFT code, 4 runs (236 to 237 atoms): 1,135 to 1,194 s each on 32 vCPUs (AMD EPYC).", "HSE06 relaxation in our DFT code, 9 runs (236 to 238 atoms): 20 to 42 s each on one H200.", "HISS single point with a search for lower states in our DFT code, 2 runs (236 atoms): 89 to 90 s each on one H200.", "HISS single point with a search for lower states in our DFT code (237 atoms): 1,365 s on 32 vCPUs (AMD EPYC).", "HISS single point with a search for lower states in our DFT code, 2 runs (236 to 237 atoms): 78 to 85 s each on one H100.", "TASK single point with a search for lower states in our DFT code, 4 runs (236 to 237 atoms): 240 to 527 s each on 16 vCPUs (AMD EPYC).", "relaxations with a learned potential, and not DFT, 7 runs (237 to 238 atoms): 4 to 11 s each on one shared H100.", "HSE06 relaxation in our DFT code (237 atoms): 20 s on one H100.", "HSE06 single point with a search for lower states in our DFT code (237 atoms): 61 s on one H100.", "r²SCAN displacements of hydrogen in our DFT code (237 atoms): 1,170 s on 16 vCPUs (Intel Xeon Platinum 8488C).", "HSE06 single point with a search for lower states in our DFT code, 3 runs (238 atoms): 57 to 67 s each on one H200."]}